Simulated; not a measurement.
{"material": "amorphous Ga₀.₆Al₀.₄O₁.₅ on GaN", "family": "amorphous insulators on GaN and silicon carbide", "design": {"channel": "GaN", "host": "Ga", "guest": "Al", "share": 0.4, "nitrogen": 0}, "what": "one cell of amorphous Ga₀.₆Al₀.₄O₁.₅", "formula": "Al20Ga30O75", "method": "Quenched from the melt with the learned potential PET-MAD, which also gave the vibrations, and relaxed with its cell in r²SCAN (our DFT code). The gap with vibrations is from one snapshot, so its difference from the gap at rest is noisy. A gap is at Γ. It passes over one filled level for every 20 anions, and up to as many empty ones that are spread over fewer than ten atoms. The optical permittivity is from r²SCAN in VASP.", "check_against_measurements": {"summary": "Barriers for holes were compared with 18 photoemission values from three groups, mostly of simple oxides on GaN. A change of insulator within one group's values was 0.63 eV off, against 1.03 eV for predicting no change, but among the metal oxides alone it was hardly better than predicting no change. Barriers for electrons failed the same check (1.6 eV off, no better than no change), and oxynitrides, the interface's own dipole and the other properties are unchecked.", "properties": {"barrier for holes": {"bar": "missed, with an error in a change of 0.63 eV, where 0.5 was allowed and predicting no change gives 1.03", "least_change_taken_as_resolved": "0.65 eV"}}, "failed": {"barrier for electrons": "an error in a change of 1.63 eV, against a bar of 0.50 and 1.60 for predicting no change"}}, "known_limit": "Against 12 measured cases on GaN and SiC, ten of this method's conduction edges were within about 0.8 eV, as often high as low. MgO's was about 3 eV too low, and that of an oxide of Al and Ti 1.5 eV too high. So a change in the barrier for electrons between insulators was no better than predicting none.", "caveats": ["By our own rule, a cell is partly crystallised if its cations' strongest Bragg peak is over half a perfect crystal's. Glassy ones have 0.15 to 0.4 of it, and some lie between.", "The hybrid's gaps of these glasses can miss those of real films by about 2 eV either way. Silica's is 9.9 eV against a measured 8.9 (Afanas'ev and Stesmans, 2000), and MgO's barriers on GaN are 2.3 eV for holes and 0.1 for electrons, against a measured 1.2 and 2.8 (Supardan and colleagues, 2019)."], "quench_ps": 14.4, "partly_crystallised": false, "density_g_cm3": 4.198, "optical_permittivity_zz": 3.121, "gap_ev": {"r2scan": 2.961, "hse06": 4.1, "dielectric_dependent_pbe0": 5.548, "dielectric_dependent_pbe0_with_vibrations": 5.313}, "cations": {"Al": {"anions_around": 4.45, "median_bond_angstrom": 1.785}, "Ga": {"anions_around": 4.467, "median_bond_angstrom": 1.9}}, "largest_force_left_ev_angstrom": 0.06, "structure_from_learned_potential": {"lattice_angstrom": [[11.46, 0.0, 0.0], [0.0, 11.46, 0.0], [0.0, 0.0, 11.46]], "sites_fractional": [["Al", 0.6229, 0.9561, 0.185], ["O", 0.7803, 0.8838, 0.742], ["O", 0.8959, 0.4414, 0.0473], ["O", 0.4895, 0.2238, 0.9044], ["Ga", 0.6792, 0.1379, 0.4098], ["O", 0.5306, 0.853, 0.0986], ["O", 0.1511, 0.0317, 0.9753], ["Al", 0.444, 0.5841, 0.9992], ["O", 0.2653, 0.0965, 0.4981], ["Ga", 0.2554, 0.7901, 0.2247], ["Ga", 0.7458, 0.2679, 0.7718], ["O", 0.7545, 0.8607, 0.1743], ["O", 0.4686, 0.5244, 0.6462], ["Al", 0.1727, 0.183, 0.9476], ["O", 0.6417, 0.4558, 0.5], ["Ga", 0.9878, 0.772, 0.2023], ["O", 0.0341, 0.0685, 0.4302], ["O", 0.6294, 0.2682, 0.3274], ["O", 0.6549, 0.0036, 0.0235], ["O", 0.8938, 0.0332, 0.9364], ["O", 0.1991, 0.9174, 0.3216], ["Ga", 0.0849, 0.0266, 0.2757], ["O", 0.2102, 0.503, 0.3841], ["Ga", 0.1892, 0.715, 0.9416], ["O", 0.112, 0.2376, 0.6413], ["Al", 0.6195, 0.1961, 0.189], ["O", 0.6841, 0.6884, 0.6879], ["O", 0.5923, 0.8672, 0.323], ["Ga", 0.0128, 0.9586, 0.0126], ["O", 0.1618, 0.8948, 0.5884], ["Al", 0.4283, 0.4067, 0.1927], ["Ga", 0.4273, 0.1958, 0.0531], ["O", 0.9141, 0.7784, 0.5786], ["Al", 0.2686, 0.9329, 0.9535], ["Al", 0.0207, 0.8623, 0.6429], ["O", 0.1571, 0.2768, 0.3885], ["Ga", 0.1065, 0.531, 0.2657], ["Ga", 0.8348, 0.5557, 0.2071], ["O", 0.888, 0.2143, 0.7374], ["O", 0.133, 0.4112, 0.1571], ["Ga", 0.4837, 0.8783, 0.6928], ["Ga", 0.404, 0.132, 0.8004], ["Ga", 0.2549, 0.313, 0.7077], ["O", 0.3737, 0.7192, 0.2997], ["O", 0.4288, 0.3041, 0.4699], ["Al", 0.2868, 0.3664, 0.4206], ["O", 0.2497, 0.1728, 0.8158], ["Al", 0.1829, 0.2792, 0.2279], ["O", 0.7353, 0.4307, 0.2006], ["Ga", 0.64, 0.4234, 0.3417], ["O", 0.2718, 0.2559, 0.0453], ["O", 0.7152, 0.1179, 0.8299], ["O", 0.4991, 0.0971, 0.1558], ["O", 0.9493, 0.5438, 0.3217], ["Ga", 0.0272, 0.5975, 0.7167], ["O", 0.7511, 0.687, 0.4751], ["Ga", 0.6154, 0.6085, 0.5623], ["O", 0.4055, 0.251, 0.6761], ["Al", 0.7575, 0.0999, 0.9797], ["O", 0.7802, 0.9244, 0.464], ["O", 0.4328, 0.0297, 0.6818], ["O", 0.0272, 0.572, 0.5536], ["Al", 0.0197, 0.2839, 0.756], ["O", 0.7373, 0.741, 0.9494], ["Al", 0.6868, 0.7804, 0.8098], ["O", 0.7147, 0.3604, 0.9102], ["Ga", 0.8971, 0.7109, 0.9567], ["Al", 0.1294, 0.1768, 0.4993], ["O", 0.3884, 0.8886, 0.4652], ["O", 0.7971, 0.1648, 0.5073], ["O", 0.5053, 0.51, 0.8808], ["O", 0.5528, 0.8534, 0.8399], ["O", 0.2428, 0.8393, 0.8381], ["O", 0.5381, 0.0777, 0.4656], ["O", 0.1269, 0.6883, 0.2172], ["O", 0.2856, 0.4116, 0.8371], ["O", 0.0289, 0.8022, 0.9731], ["O", 0.9546, 0.0037, 0.6534], ["O", 0.7447, 0.213, 0.0839], ["O", 0.5272, 0.3151, 0.1181], ["O", 0.0142, 0.4362, 0.7624], ["Ga", 0.9203, 0.6586, 0.4608], ["Ga", 0.6631, 0.7448, 0.0991], ["O", 0.6015, 0.8696, 0.582], ["Ga", 0.8453, 0.0334, 0.7704], ["Ga", 0.4151, 0.1493, 0.5432], ["Ga", 0.5123, 0.3807, 0.5881], ["O", 0.2361, 0.6955, 0.5039], ["O", 0.0614, 0.2784, 0.9083], ["O", 0.6995, 0.659, 0.2522], ["Ga", 0.8884, 0.037, 0.5022], ["Ga", 0.2309, 0.7654, 0.6816], ["O", 0.3911, 0.757, 0.6513], ["O", 0.5177, 0.67, 0.4503], ["O", 0.6154, 0.3318, 0.7098], ["O", 0.9203, 0.7764, 0.3443], ["O", 0.2547, 0.8242, 0.0653], ["O", 0.2126, 0.5959, 0.7006], ["O", 0.0681, 0.7543, 0.7401], ["O", 0.3389, 0.6472, 0.9073], ["O", 0.3569, 0.4884, 0.0835], ["Al", 0.5301, 0.9352, 0.9706], ["Al", 0.1862, 0.5529, 0.5364], ["O", 0.6918, 0.0733, 0.2619], ["O", 0.2505, 0.4112, 0.5726], ["Ga", 0.3608, 0.5483, 0.7709], ["O", 0.1178, 0.1493, 0.1872], ["Al", 0.379, 0.7304, 0.4717], ["O", 0.5419, 0.633, 0.1024], ["Al", 0.2459, 0.9442, 0.4702], ["Al", 0.7572, 0.8124, 0.588], ["Ga", 0.228, 0.4307, 0.0032], ["Al", 0.7672, 0.3631, 0.0578], ["O", 0.3988, 0.0148, 0.9404], ["O", 0.3263, 0.3253, 0.2682], ["O", 0.9171, 0.6032, 0.8452], ["O", 0.8997, 0.6694, 0.1129], ["O", 0.0041, 0.9314, 0.1715], ["Al", 0.5388, 0.9237, 0.453], ["O", 0.5035, 0.4927, 0.2923], ["Ga", 0.7546, 0.8073, 0.3353], ["O", 0.1257, 0.5581, 0.9652], ["Ga", 0.9879, 0.4713, 0.9229], ["Ga", 0.5575, 0.3655, 0.8629], ["Ga", 0.5247, 0.6556, 0.2791]]}, "structure_after_r2scan": {"lattice_angstrom": [[11.555, 0.189, 0.076], [0.189, 11.785, -0.152], [0.076, -0.152, 11.134]], "sites_fractional": [["Al", 0.6267, 0.9612, 0.1837], ["O", 0.7743, 0.8719, 0.7444], ["O", 0.8912, 0.4475, 0.0463], ["O", 0.4856, 0.2106, 0.9067], ["Ga", 0.676, 0.1366, 0.4119], ["O", 0.5368, 0.8622, 0.0962], ["O", 0.1472, 0.0257, 0.9737], ["Al", 0.4434, 0.5765, 0.0038], ["O", 0.2632, 0.1002, 0.4957], ["Ga", 0.2547, 0.7888, 0.2326], ["Ga", 0.7467, 0.2764, 0.7519], ["O", 0.7563, 0.8618, 0.1647], ["O", 0.4565, 0.5223, 0.6457], ["Al", 0.1587, 0.1759, 0.9517], ["O", 0.6431, 0.4575, 0.5012], ["Ga", 0.994, 0.7704, 0.1937], ["O", 0.0298, 0.0761, 0.434], ["O", 0.6334, 0.2672, 0.3301], ["O", 0.6529, 0.0154, 0.0087], ["O", 0.889, 0.0175, 0.9412], ["O", 0.2009, 0.9214, 0.3238], ["Ga", 0.0852, 0.0286, 0.2767], ["O", 0.2149, 0.5012, 0.3815], ["Ga", 0.1938, 0.7164, 0.9482], ["O", 0.109, 0.2421, 0.6434], ["Al", 0.6214, 0.1949, 0.1873], ["O", 0.6808, 0.6846, 0.6851], ["O", 0.6003, 0.8768, 0.3221], ["Ga", 0.0139, 0.9564, 0.0168], ["O", 0.1647, 0.8956, 0.5877], ["Al", 0.4286, 0.4003, 0.1961], ["Ga", 0.4208, 0.1844, 0.0596], ["O", 0.917, 0.7792, 0.5768], ["Al", 0.2684, 0.9299, 0.958], ["Al", 0.0252, 0.8595, 0.6377], ["O", 0.1576, 0.2768, 0.3853], ["Ga", 0.1095, 0.5322, 0.2645], ["Ga", 0.838, 0.5554, 0.1987], ["O", 0.8805, 0.3029, 0.6921], ["O", 0.1349, 0.4097, 0.1517], ["Ga", 0.4811, 0.8793, 0.6911], ["Ga", 0.3942, 0.1314, 0.7987], ["Ga", 0.2451, 0.3118, 0.7129], ["O", 0.3764, 0.7192, 0.3015], ["O", 0.4279, 0.3078, 0.469], ["Al", 0.2819, 0.3638, 0.4211], ["O", 0.243, 0.1745, 0.8208], ["Al", 0.1869, 0.2728, 0.2162], ["O", 0.7387, 0.4328, 0.2015], ["Ga", 0.6448, 0.4186, 0.3396], ["O", 0.2637, 0.2394, 0.056], ["O", 0.7483, 0.1307, 0.8182], ["O", 0.5039, 0.0959, 0.164], ["O", 0.9522, 0.5441, 0.3176], ["Ga", 0.0404, 0.5992, 0.7204], ["O", 0.7571, 0.6881, 0.4708], ["Ga", 0.6286, 0.611, 0.5512], ["O", 0.3929, 0.2458, 0.6775], ["Al", 0.7609, 0.1053, 0.9764], ["O", 0.7861, 0.9233, 0.4644], ["O", 0.4279, 0.0257, 0.6815], ["O", 0.035, 0.5755, 0.5532], ["Al", 0.0111, 0.2985, 0.7573], ["O", 0.7338, 0.7353, 0.9475], ["Al", 0.6793, 0.7743, 0.8089], ["O", 0.709, 0.354, 0.9098], ["Ga", 0.8938, 0.7209, 0.9545], ["Al", 0.1261, 0.1821, 0.4976], ["O", 0.3907, 0.8896, 0.4647], ["O", 0.7842, 0.1549, 0.5224], ["O", 0.4988, 0.4908, 0.8863], ["O", 0.5493, 0.8533, 0.8396], ["O", 0.2469, 0.8324, 0.8421], ["O", 0.5342, 0.0796, 0.4633], ["O", 0.1319, 0.6871, 0.2217], ["O", 0.2816, 0.4079, 0.8479], ["O", 0.0269, 0.8016, 0.9808], ["O", 0.9521, 0.9978, 0.6582], ["O", 0.7493, 0.2158, 0.0853], ["O", 0.5238, 0.3056, 0.1169], ["O", 0.0489, 0.4427, 0.7826], ["Ga", 0.9265, 0.659, 0.4572], ["Ga", 0.658, 0.7481, 0.0988], ["O", 0.6034, 0.8706, 0.5798], ["Ga", 0.8418, 0.006, 0.777], ["Ga", 0.4104, 0.1572, 0.5372], ["Ga", 0.5116, 0.3861, 0.5868], ["O", 0.2432, 0.6918, 0.5068], ["O", 0.0363, 0.2514, 0.905], ["O", 0.7007, 0.6625, 0.2431], ["Ga", 0.8863, 0.037, 0.5051], ["Ga", 0.2346, 0.7631, 0.6812], ["O", 0.3943, 0.7606, 0.6477], ["O", 0.5228, 0.67, 0.4473], ["O", 0.6006, 0.3175, 0.7071], ["O", 0.9208, 0.7713, 0.3378], ["O", 0.2517, 0.8253, 0.0712], ["O", 0.2163, 0.5975, 0.7061], ["O", 0.0721, 0.7569, 0.7378], ["O", 0.3389, 0.6401, 0.9133], ["O", 0.3573, 0.4875, 0.0922], ["Al", 0.5295, 0.9428, 0.9691], ["Al", 0.1936, 0.5536, 0.5374], ["O", 0.6988, 0.075, 0.2584], ["O", 0.2445, 0.4106, 0.5764], ["Ga", 0.3567, 0.5364, 0.7766], ["O", 0.109, 0.1492, 0.1878], ["Al", 0.3841, 0.7333, 0.4756], ["O", 0.5359, 0.6412, 0.1009], ["Al", 0.2503, 0.951, 0.4739], ["Al", 0.7596, 0.813, 0.5833], ["Ga", 0.2274, 0.4419, 0.0085], ["Al", 0.7705, 0.361, 0.0551], ["O", 0.3924, 0.0135, 0.9489], ["O", 0.3261, 0.3214, 0.266], ["O", 0.9217, 0.6108, 0.8414], ["O", 0.9063, 0.6663, 0.1076], ["O", 0.0046, 0.9302, 0.1789], ["Al", 0.5375, 0.929, 0.4533], ["O", 0.5084, 0.4883, 0.289], ["Ga", 0.7592, 0.8106, 0.3277], ["O", 0.1263, 0.5708, 0.9799], ["Ga", 0.9898, 0.4927, 0.9317], ["Ga", 0.5522, 0.3475, 0.8709], ["Ga", 0.5244, 0.6463, 0.2754]]}, "run_times": ["r²SCAN and HSE06 on the channel's crystal in our DFT code (4 atoms): 11 s on 16 vCPUs (Intel Xeon).", "melt, quench and vibrations of the glass with PET-MAD, 6 runs (125 atoms): 1,431 to 3,516 s each on 4 vCPUs (AMD EPYC, Intel Xeon).", "r²SCAN relaxation of the glass in our DFT code, 6 runs (125 atoms): 185 to 654 s each on 16 vCPUs (AMD EPYC, Intel Xeon).", "levels of the glass in our DFT code, once with HSE06 and twice with dielectric-dependent PBE0, 6 runs (125 atoms): 289 to 630 s each on 16 vCPUs (AMD EPYC, Intel Xeon).", "melt and quench of the insulator on the channel with PET-MAD, 10 runs (307 atoms): 743 to 2,523 s each on 16 vCPUs (AMD EPYC, Intel Xeon).", "r²SCAN relaxation of the stack in our DFT code, 10 runs (397 atoms): 287 to 835 s each on 16 vCPUs (AMD EPYC, Intel Xeon)."]}